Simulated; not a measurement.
{"material": "amorphous B₀.₆Mg₀.₄O₁.₃ on 4H-SiC", "family": "amorphous insulators on GaN and silicon carbide", "design": {"channel": "4H-SiC", "host": "B", "guest": "Mg", "share": 0.4, "nitrogen": 0}, "what": "one periodic stack of amorphous B₀.₆Mg₀.₄O₁.₃ and 4H-SiC(0001), with two interfaces", "formula": "Mg21B32C120H24O81Si120", "method": "Quenched from the melt with the learned potential PET-MAD, and partly relaxed in r²SCAN with the channel's inner planes held. The barriers use this stack's line-up, HSE06 edges for the channel, and dielectric-dependent PBE0 edges for the vibrating glass. The channel is two mirrored halves, whose backs are capped with hydrogen and face each other across a gap.", "check_against_measurements": {"summary": "Barriers for holes were compared with 18 photoemission values from three groups, mostly of simple oxides on GaN. A change of insulator within one group's values was 0.63 eV off, against 1.03 eV for predicting no change, but among the metal oxides alone it was hardly better than predicting no change. Barriers for electrons failed the same check (1.6 eV off, no better than no change), and oxynitrides, the interface's own dipole and the other properties are unchecked.", "properties": {"barrier for holes": {"bar": "missed, with an error in a change of 0.63 eV, where 0.5 was allowed and predicting no change gives 1.03", "least_change_taken_as_resolved": "0.65 eV"}}, "failed": {"barrier for electrons": "an error in a change of 1.63 eV, against a bar of 0.50 and 1.60 for predicting no change"}}, "known_limit": "Against 12 measured cases on GaN and SiC, ten of this method's conduction edges were within about 0.8 eV, as often high as low. MgO's was about 3 eV too low, and that of an oxide of Al and Ti 1.5 eV too high. So a change in the barrier for electrons between insulators was no better than predicting none.", "caveats": ["By our own rule, a cell is partly crystallised if its cations' strongest Bragg peak is over half a perfect crystal's. Glassy ones have 0.15 to 0.4 of it, and some lie between.", "The hybrid's gaps of these glasses can miss those of real films by about 2 eV either way. Silica's is 9.9 eV against a measured 8.9 (Afanas'ev and Stesmans, 2000), and MgO's barriers on GaN are 2.3 eV for holes and 0.1 for electrons, against a measured 1.2 and 2.8 (Supardan and colleagues, 2019)."], "quench_ps": 13.8, "partly_crystallised": false, "strongest_bragg_peak_of_the_cations": 0.192, "barriers_ev": {"electrons": 1.073, "holes": 4.161}, "r2scan_gap_at_one_k_point_ev": 2.639, "largest_force_left_ev_angstrom": 0.048, "structure_from_learned_potential": {"lattice_angstrom": [[9.228, 5.328, 0.0], [-9.228, 5.328, 0.0], [0.0, 0.0, 48.598]], "sites_fractional": [["Si", 0.0016, 0.5026, 0.5652], ["Si", 0.1628, 0.833, 0.5633], ["Si", 0.0026, 0.9986, 0.5632], ["Si", 0.172, 0.3407, 0.5625], ["Si", 0.3335, 0.6657, 0.5633], ["Si", 0.3332, 0.1673, 0.5662], ["Si", 0.4947, 0.5007, 0.5621], ["Si", 0.6684, 0.837, 0.5639], ["Si", 0.5079, 0.0095, 0.5642], ["Si", 0.6672, 0.3338, 0.5635], ["Si", 0.8377, 0.6727, 0.5627], ["Si", 0.8434, 0.1713, 0.5639], ["C", 0.1679, 0.6688, 0.5512], ["C", 0.3359, 0.0015, 0.5523], ["C", 0.1678, 0.169, 0.5517], ["C", 0.3341, 0.5028, 0.5484], ["C", 0.5013, 0.838, 0.552], ["C", 0.4998, 0.3341, 0.5516], ["C", 0.6668, 0.6679, 0.5514], ["C", 0.8361, 0.0011, 0.551], ["C", 0.6734, 0.171, 0.5506], ["C", 0.8333, 0.5025, 0.5518], ["C", 0.0006, 0.8349, 0.5488], ["C", 0.0039, 0.3374, 0.5505], ["Si", 0.1667, 0.6667, 0.5124], ["Si", 0.3339, 0.0002, 0.5128], ["Si", 0.1668, 0.1669, 0.5125], ["Si", 0.333, 0.5002, 0.5109], ["Si", 0.5, 0.8345, 0.5125], ["Si", 0.4995, 0.333, 0.5124], ["Si", 0.6668, 0.667, 0.5121], ["Si", 0.8339, 0.0002, 0.5122], ["Si", 0.6679, 0.1674, 0.512], ["Si", 0.8334, 0.5003, 0.5124], ["Si", 1.0, 0.8335, 0.5112], ["Si", 0.0006, 0.334, 0.5121], ["C", 0.1667, 0.5, 0.4992], ["C", 0.3333, 0.8333, 0.4992], ["C", 0.1667, 1.0, 0.4992], ["C", 0.3333, 0.3333, 0.4992], ["C", 0.5, 0.6667, 0.4992], ["C", 0.5, 0.1667, 0.4992], ["C", 0.6667, 0.5, 0.4992], ["C", 0.8333, 0.8333, 0.4992], ["C", 0.6667, 1.0, 0.4992], ["C", 0.8333, 0.3333, 0.4992], ["C", 0.0, 0.6667, 0.4992], ["C", 0.0, 0.1667, 0.4992], ["Si", 0.1667, 0.5, 0.4603], ["Si", 0.3333, 0.8333, 0.4603], ["Si", 0.1667, 1.0, 0.4603], ["Si", 0.3333, 0.3333, 0.4603], ["Si", 0.5, 0.6667, 0.4603], ["Si", 0.5, 0.1667, 0.4603], ["Si", 0.6667, 0.5, 0.4603], ["Si", 0.8333, 0.8333, 0.4603], ["Si", 0.6667, 1.0, 0.4603], ["Si", 0.8333, 0.3333, 0.4603], ["Si", 0.0, 0.6667, 0.4603], ["Si", 0.0, 0.1667, 0.4603], ["C", 0.1667, 0.6667, 0.4473], ["C", 0.3333, 0.0, 0.4473], ["C", 0.1667, 0.1667, 0.4473], ["C", 0.3333, 0.5, 0.4473], ["C", 0.5, 0.8333, 0.4473], ["C", 0.5, 0.3333, 0.4473], ["C", 0.6667, 0.6667, 0.4473], ["C", 0.8333, 0.0, 0.4473], ["C", 0.6667, 0.1667, 0.4473], ["C", 0.8333, 0.5, 0.4473], ["C", 0.0, 0.8333, 0.4473], ["C", 0.0, 0.3333, 0.4473], ["Si", 0.1667, 0.6667, 0.4085], ["Si", 0.3333, 0.0, 0.4085], ["Si", 0.1667, 0.1667, 0.4085], ["Si", 0.3333, 0.5, 0.4085], ["Si", 0.5, 0.8333, 0.4085], ["Si", 0.5, 0.3333, 0.4085], ["Si", 0.6667, 0.6667, 0.4085], ["Si", 0.8333, 0.0, 0.4085], ["Si", 0.6667, 0.1667, 0.4085], ["Si", 0.8333, 0.5, 0.4085], ["Si", 0.0, 0.8333, 0.4085], ["Si", 0.0, 0.3333, 0.4085], ["C", 1.0, 0.5, 0.3956], ["C", 0.1667, 0.8333, 0.3956], ["C", 0.0, 0.0, 0.3956], ["C", 0.1667, 0.3333, 0.3956], ["C", 0.3333, 0.6667, 0.3956], ["C", 0.3333, 0.1667, 0.3956], ["C", 0.5, 0.5, 0.3956], ["C", 0.6667, 0.8333, 0.3956], ["C", 0.5, 1.0, 0.3956], ["C", 0.6667, 0.3333, 0.3956], ["C", 0.8333, 0.6667, 0.3956], ["C", 0.8333, 0.1667, 0.3956], ["Si", 1.0, 0.5, 0.3567], ["Si", 0.1667, 0.8333, 0.3567], ["Si", 0.0, 0.0, 0.3567], ["Si", 0.1667, 0.3333, 0.3567], ["Si", 0.3333, 0.6667, 0.3567], ["Si", 0.3333, 0.1667, 0.3567], ["Si", 0.5, 0.5, 0.3567], ["Si", 0.6667, 0.8333, 0.3567], ["Si", 0.5, 1.0, 0.3567], ["Si", 0.6667, 0.3333, 0.3567], ["Si", 0.8333, 0.6667, 0.3567], ["Si", 0.8333, 0.1667, 0.3567], ["C", 0.1667, 0.6667, 0.3437], ["C", 0.3333, 0.0, 0.3437], ["C", 0.1667, 0.1667, 0.3437], ["C", 0.3333, 0.5, 0.3437], ["C", 0.5, 0.8333, 0.3437], ["C", 0.5, 0.3333, 0.3437], ["C", 0.6667, 0.6667, 0.3437], ["C", 0.8333, 0.0, 0.3437], ["C", 0.6667, 0.1667, 0.3437], ["C", 0.8333, 0.5, 0.3437], ["C", 0.0, 0.8333, 0.3437], ["C", 0.0, 0.3333, 0.3437], ["H", 0.1667, 0.6667, 0.3217], ["H", 0.3333, 0.0, 0.3217], ["H", 0.1667, 0.1667, 0.3217], ["H", 0.3333, 0.5, 0.3217], ["H", 0.5, 0.8333, 0.3217], ["H", 0.5, 0.3333, 0.3217], ["H", 0.6667, 0.6667, 0.3217], ["H", 0.8333, 0.0, 0.3217], ["H", 0.6667, 0.1667, 0.3217], ["H", 0.8333, 0.5, 0.3217], ["H", 0.0, 0.8333, 0.3217], ["H", 0.0, 0.3333, 0.3217], ["Si", 0.9965, 0.5015, 0.0008], ["Si", 0.1641, 0.8347, 0.9992], ["Si", 0.0005, 0.0053, 0.9992], ["Si", 0.1686, 0.34, 0.0018], ["Si", 0.3404, 0.6746, 0.9997], ["Si", 0.337, 0.1654, 0.9999], ["Si", 0.4926, 0.4971, 1.0], ["Si", 0.6633, 0.8368, 0.0002], ["Si", 0.4998, 0.9962, 0.9999], ["Si", 0.6718, 0.3384, 0.9998], ["Si", 0.8339, 0.673, 0.9987], ["Si", 0.8361, 0.1689, 0.9976], ["C", 0.1672, 0.6675, 0.0116], ["C", 0.3335, 0.9982, 0.013], ["C", 0.1699, 0.1709, 0.0124], ["C", 0.3339, 0.505, 0.0137], ["C", 0.5014, 0.8359, 0.0147], ["C", 0.503, 0.3355, 0.0124], ["C", 0.663, 0.6666, 0.0114], ["C", 0.8324, 0.0016, 0.0127], ["C", 0.6673, 0.1684, 0.0113], ["C", 0.8331, 0.5051, 0.0133], ["C", 0.9995, 0.8371, 0.0127], ["C", 0.9997, 0.3359, 0.0129], ["Si", 0.1669, 0.6669, 0.0513], ["Si", 0.3332, 0.9994, 0.0516], ["Si", 0.167, 0.1668, 0.0515], ["Si", 0.3337, 0.5013, 0.0522], ["Si", 0.5004, 0.8339, 0.0524], ["Si", 0.5009, 0.3338, 0.0516], ["Si", 0.6661, 0.6667, 0.0512], ["Si", 0.833, 0.0003, 0.0514], ["Si", 0.6669, 0.1667, 0.0511], ["Si", 0.8332, 0.5012, 0.0519], ["Si", 0.9998, 0.8341, 0.0514], ["Si", 0.9996, 0.3334, 0.0518], ["C", 0.1667, 0.5, 0.0647], ["C", 0.3333, 0.8333, 0.0647], ["C", 0.1667, 1.0, 0.0647], ["C", 0.3333, 0.3333, 0.0647], ["C", 0.5, 0.6667, 0.0647], ["C", 0.5, 0.1667, 0.0647], ["C", 0.6667, 0.5, 0.0647], ["C", 0.8333, 0.8333, 0.0647], ["C", 0.6667, 1.0, 0.0647], ["C", 0.8333, 0.3333, 0.0647], ["C", 0.0, 0.6667, 0.0647], ["C", 0.0, 0.1667, 0.0647], ["Si", 0.1667, 0.5, 0.1036], ["Si", 0.3333, 0.8333, 0.1036], ["Si", 0.1667, 1.0, 0.1036], ["Si", 0.3333, 0.3333, 0.1036], ["Si", 0.5, 0.6667, 0.1036], ["Si", 0.5, 0.1667, 0.1036], ["Si", 0.6667, 0.5, 0.1036], ["Si", 0.8333, 0.8333, 0.1036], ["Si", 0.6667, 1.0, 0.1036], ["Si", 0.8333, 0.3333, 0.1036], ["Si", 0.0, 0.6667, 0.1036], ["Si", 0.0, 0.1667, 0.1036], ["C", 0.1667, 0.6667, 0.1166], ["C", 0.3333, 0.0, 0.1166], ["C", 0.1667, 0.1667, 0.1166], ["C", 0.3333, 0.5, 0.1166], ["C", 0.5, 0.8333, 0.1166], ["C", 0.5, 0.3333, 0.1166], ["C", 0.6667, 0.6667, 0.1166], ["C", 0.8333, 0.0, 0.1166], ["C", 0.6667, 0.1667, 0.1166], ["C", 0.8333, 0.5, 0.1166], ["C", 0.0, 0.8333, 0.1166], ["C", 0.0, 0.3333, 0.1166], ["Si", 0.1667, 0.6667, 0.1554], ["Si", 0.3333, 0.0, 0.1554], ["Si", 0.1667, 0.1667, 0.1554], ["Si", 0.3333, 0.5, 0.1554], ["Si", 0.5, 0.8333, 0.1554], ["Si", 0.5, 0.3333, 0.1554], ["Si", 0.6667, 0.6667, 0.1554], ["Si", 0.8333, 0.0, 0.1554], ["Si", 0.6667, 0.1667, 0.1554], ["Si", 0.8333, 0.5, 0.1554], ["Si", 0.0, 0.8333, 0.1554], ["Si", 0.0, 0.3333, 0.1554], ["C", 1.0, 0.5, 0.1683], ["C", 0.1667, 0.8333, 0.1683], ["C", 0.0, 0.0, 0.1683], ["C", 0.1667, 0.3333, 0.1683], ["C", 0.3333, 0.6667, 0.1683], ["C", 0.3333, 0.1667, 0.1683], ["C", 0.5, 0.5, 0.1683], ["C", 0.6667, 0.8333, 0.1683], ["C", 0.5, 1.0, 0.1683], ["C", 0.6667, 0.3333, 0.1683], ["C", 0.8333, 0.6667, 0.1683], ["C", 0.8333, 0.1667, 0.1683], ["Si", 1.0, 0.5, 0.2072], ["Si", 0.1667, 0.8333, 0.2072], ["Si", 0.0, 0.0, 0.2072], ["Si", 0.1667, 0.3333, 0.2072], ["Si", 0.3333, 0.6667, 0.2072], ["Si", 0.3333, 0.1667, 0.2072], ["Si", 0.5, 0.5, 0.2072], ["Si", 0.6667, 0.8333, 0.2072], ["Si", 0.5, 1.0, 0.2072], ["Si", 0.6667, 0.3333, 0.2072], ["Si", 0.8333, 0.6667, 0.2072], ["Si", 0.8333, 0.1667, 0.2072], ["C", 0.1667, 0.6667, 0.2202], ["C", 0.3333, 0.0, 0.2202], ["C", 0.1667, 0.1667, 0.2202], ["C", 0.3333, 0.5, 0.2202], ["C", 0.5, 0.8333, 0.2202], ["C", 0.5, 0.3333, 0.2202], ["C", 0.6667, 0.6667, 0.2202], ["C", 0.8333, 0.0, 0.2202], ["C", 0.6667, 0.1667, 0.2202], ["C", 0.8333, 0.5, 0.2202], ["C", 0.0, 0.8333, 0.2202], ["C", 0.0, 0.3333, 0.2202], ["H", 0.1667, 0.6667, 0.2422], ["H", 0.3333, 0.0, 0.2422], ["H", 0.1667, 0.1667, 0.2422], ["H", 0.3333, 0.5, 0.2422], ["H", 0.5, 0.8333, 0.2422], ["H", 0.5, 0.3333, 0.2422], ["H", 0.6667, 0.6667, 0.2422], ["H", 0.8333, 0.0, 0.2422], ["H", 0.6667, 0.1667, 0.2422], ["H", 0.8333, 0.5, 0.2422], ["H", 0.0, 0.8333, 0.2422], ["H", 0.0, 0.3333, 0.2422], ["O", 0.9922, 0.0758, 0.8036], ["O", 0.1823, 0.3575, 0.9673], ["O", 0.1233, 0.7284, 0.7111], ["O", 0.3547, 0.1589, 0.9671], ["O", 0.5941, 0.4989, 0.7027], ["O", 0.337, 0.2108, 0.6999], ["O", 0.4982, 0.6403, 0.8307], ["B", 0.3337, 0.5099, 0.6058], ["B", 0.8446, 0.7427, 0.7459], ["O", 0.3221, 0.3557, 0.7517], ["B", 0.503, 0.0704, 0.8746], ["O", 0.8892, 0.302, 0.9033], ["B", 0.5013, 0.8288, 0.9552], ["O", 0.6193, 0.1051, 0.7786], ["O", 0.2458, 0.9646, 0.6883], ["O", 0.8604, 0.1713, 0.5974], ["B", 0.9438, 0.457, 0.7469], ["Mg", 0.0146, 0.3536, 0.6176], ["O", 0.9007, 0.4749, 0.7698], ["Mg", 0.0082, 0.7163, 0.9398], ["B", 0.4473, 0.6633, 0.8081], ["B", 0.7826, 0.2977, 0.6551], ["B", 0.8874, 0.0796, 0.8218], ["B", 0.6681, 0.5044, 0.7271], ["O", 0.6698, 0.8382, 0.5975], ["Mg", 0.6413, 0.5813, 0.8365], ["O", 0.2145, 0.5853, 0.7616], ["Mg", 0.182, 0.0663, 0.6256], ["O", 0.6104, 0.3979, 0.7449], ["O", 0.683, 0.1841, 0.6363], ["O", 0.6563, 0.3108, 0.5977], ["O", 0.8043, 0.0753, 0.7596], ["O", 0.3269, 0.499, 0.6353], ["O", 0.1226, 0.8247, 0.596], ["B", 0.0305, 0.9814, 0.9072], ["Mg", 0.8776, 0.1416, 0.8838], ["B", 0.6684, 0.3362, 0.8645], ["Mg", 0.6862, 0.4974, 0.6677], ["B", 0.3126, 0.4029, 0.9526], ["O", 0.5101, 0.6616, 0.7814], ["O", 0.1033, 0.8033, 0.8382], ["O", 0.4916, 0.9624, 0.9663], ["Mg", 0.9019, 0.1998, 0.7283], ["O", 0.9104, 0.1111, 0.8477], ["O", 0.2139, 0.7922, 0.7806], ["B", 0.7743, 0.0075, 0.6756], ["B", 0.19, 0.2389, 0.7551], ["O", 0.595, 0.3799, 0.8477], ["B", 0.1453, 0.138, 0.8041], ["O", 0.4513, 0.465, 0.9662], ["O", 0.3064, 0.3568, 0.9275], ["O", 0.4719, 0.512, 0.5956], ["O", 0.9794, 0.8543, 0.7484], ["B", 0.2979, 0.0707, 0.7082], ["Mg", 0.3315, 0.9845, 0.9458], ["B", 0.0084, 0.741, 0.6529], ["O", 0.9633, 0.8449, 0.9178], ["O", 0.9937, 0.015, 0.966], ["O", 0.2349, 0.1804, 0.8244], ["O", 0.8407, 0.72, 0.8464], ["Mg", 0.4516, 0.302, 0.9386], ["O", 0.7583, 0.046, 0.8083], ["O", 0.9281, 0.3516, 0.6537], ["Mg", 0.416, 0.2345, 0.7572], ["Mg", 0.0138, 0.1895, 0.9443], ["O", 0.9968, 0.4955, 0.5976], ["B", 0.2501, 0.6862, 0.7807], ["O", 0.1879, 0.1394, 0.7757], ["O", 0.445, 0.0365, 0.8167], ["O", 0.1967, 0.3733, 0.5963], ["Mg", 0.967, 0.5188, 0.6845], ["O", 0.0697, 0.1929, 0.7402], ["B", 0.9972, 0.8299, 0.606], ["O", 0.6453, 0.8394, 0.966], ["O", 0.7338, 0.7533, 0.7593], ["Mg", 0.4161, 0.1984, 0.8335], ["B", 0.625, 0.1864, 0.6109], ["B", 0.4269, 0.4976, 0.6511], ["O", 0.2221, 0.195, 0.6556], ["O", 0.3769, 0.6975, 0.9667], ["O", 0.5098, 0.9588, 0.8861], ["O", 0.549, 0.0469, 0.5988], ["O", 0.8506, 0.4808, 0.926], ["O", 0.5709, 0.5583, 0.647], ["B", 0.4701, 0.5121, 0.7009], ["Mg", 0.6598, 0.6688, 0.6138], ["O", 0.3356, 0.6975, 0.8052], ["Mg", 0.9495, 0.0111, 0.7642], ["O", 0.9672, 0.4991, 0.9668], ["O", 0.3778, 0.4222, 0.6776], ["O", 0.2974, 0.8498, 0.9151], ["O", 0.1609, 0.8358, 0.966], ["B", 0.8437, 0.396, 0.9025], ["O", 0.524, 0.2501, 0.7923], ["O", 0.9623, 0.0637, 0.9105], ["O", 0.8068, 0.6232, 0.7294], ["O", 0.4422, 0.5992, 0.714], ["O", 0.6781, 0.5821, 0.7956], ["O", 0.1612, 0.0377, 0.8931], ["O", 0.6294, 0.1897, 0.8662], ["O", 0.0077, 0.9714, 0.597], ["O", 0.6982, 0.3599, 0.9649], ["B", 0.729, 0.0727, 0.7821], ["O", 0.8554, 0.1839, 0.9651], ["O", 0.7831, 0.4307, 0.8802], ["O", 0.7314, 0.9345, 0.6537], ["O", 0.8852, 0.6293, 0.6621], ["O", 0.3355, 0.6384, 0.5963], ["O", 0.3712, 0.0697, 0.8689], ["O", 0.5123, 0.838, 0.9262], ["B", 0.8356, 0.4367, 0.9533], ["Mg", 0.2786, 0.8481, 0.8193], ["B", 0.4293, 0.8734, 0.9094], ["B", 0.3039, 0.0772, 0.8938], ["B", 0.53, 0.1237, 0.7966], ["Mg", 0.829, 0.8531, 0.9462], ["O", 0.7282, 0.3476, 0.6742], ["O", 0.3129, 0.0486, 0.7349], ["B", 0.6428, 0.6633, 0.7799], ["Mg", 0.365, 0.5542, 0.7502], ["O", 0.8384, 0.6859, 0.9652], ["Mg", 0.7077, 0.0079, 0.6189], ["Mg", 0.7039, 0.4263, 0.7811], ["O", 0.8531, 0.7044, 0.5971], ["O", 0.0138, 0.8476, 0.6357], ["O", 0.8181, 0.0842, 0.6966], ["O", 0.3301, 0.1612, 0.5988], ["B", 0.3, 0.2585, 0.677], ["B", 0.973, 0.7632, 0.8431], ["O", 0.3986, 0.1395, 0.9149], ["B", 0.1732, 0.8145, 0.6892], ["O", 0.9521, 0.4103, 0.7229], ["O", 0.1349, 0.7492, 0.663], ["Mg", 0.1614, 0.8442, 0.746]]}, "structure_after_r2scan": {"lattice_angstrom": [[9.228, 5.328, 0.0], [-9.228, 5.328, 0.0], [0.0, 0.0, 48.598]], "sites_fractional": [["Si", 0.9994, 0.4998, 0.5656], ["Si", 0.1612, 0.831, 0.5638], ["Si", 0.999, 0.9946, 0.5638], ["Si", 0.1697, 0.3371, 0.5627], ["Si", 0.3318, 0.6627, 0.5641], ["Si", 0.3327, 0.1655, 0.5661], ["Si", 0.493, 0.4975, 0.562], ["Si", 0.6662, 0.8337, 0.564], ["Si", 0.5057, 0.0066, 0.5641], ["Si", 0.6655, 0.3309, 0.5635], ["Si", 0.8343, 0.6677, 0.562], ["Si", 0.841, 0.1684, 0.5639], ["C", 0.1666, 0.667, 0.552], ["C", 0.3339, 0.9989, 0.5525], ["C", 0.1655, 0.1656, 0.5521], ["C", 0.3323, 0.5002, 0.5487], ["C", 0.4992, 0.835, 0.5524], ["C", 0.4989, 0.3322, 0.5516], ["C", 0.6646, 0.6652, 0.5512], ["C", 0.834, 0.9984, 0.5512], ["C", 0.6715, 0.1684, 0.5506], ["C", 0.8317, 0.499, 0.5516], ["C", 0.999, 0.832, 0.5491], ["C", 0.0022, 0.335, 0.5508], ["Si", 0.1667, 0.6666, 0.5127], ["Si", 0.3334, 0.9995, 0.5128], ["Si", 0.1662, 0.1662, 0.5126], ["Si", 0.3327, 0.4999, 0.5111], ["Si", 0.4994, 0.8338, 0.5126], ["Si", 0.4995, 0.3327, 0.5124], ["Si", 0.6663, 0.6664, 0.512], ["Si", 0.8337, 0.9998, 0.5122], ["Si", 0.6678, 0.167, 0.512], ["Si", 0.8331, 0.4995, 0.5123], ["Si", 0.9999, 0.8332, 0.5113], ["Si", 0.0004, 0.3337, 0.5122], ["C", 0.1667, 0.5, 0.4992], ["C", 0.3333, 0.8333, 0.4992], ["C", 0.1667, 1.0, 0.4992], ["C", 0.3333, 0.3333, 0.4992], ["C", 0.5, 0.6667, 0.4992], ["C", 0.5, 0.1667, 0.4992], ["C", 0.6667, 0.5, 0.4992], ["C", 0.8333, 0.8333, 0.4992], ["C", 0.6667, 1.0, 0.4992], ["C", 0.8333, 0.3333, 0.4992], ["C", 0.0, 0.6667, 0.4992], ["C", 0.0, 0.1667, 0.4992], ["Si", 0.1667, 0.5, 0.4603], ["Si", 0.3333, 0.8333, 0.4603], ["Si", 0.1667, 1.0, 0.4603], ["Si", 0.3333, 0.3333, 0.4603], ["Si", 0.5, 0.6667, 0.4603], ["Si", 0.5, 0.1667, 0.4603], ["Si", 0.6667, 0.5, 0.4603], ["Si", 0.8333, 0.8333, 0.4603], ["Si", 0.6667, 1.0, 0.4603], ["Si", 0.8333, 0.3333, 0.4603], ["Si", 0.0, 0.6667, 0.4603], ["Si", 0.0, 0.1667, 0.4603], ["C", 0.1667, 0.6667, 0.4473], ["C", 0.3333, 0.0, 0.4473], ["C", 0.1667, 0.1667, 0.4473], ["C", 0.3333, 0.5, 0.4473], ["C", 0.5, 0.8333, 0.4473], ["C", 0.5, 0.3333, 0.4473], ["C", 0.6667, 0.6667, 0.4473], ["C", 0.8333, 0.0, 0.4473], ["C", 0.6667, 0.1667, 0.4473], ["C", 0.8333, 0.5, 0.4473], ["C", 0.0, 0.8333, 0.4473], ["C", 0.0, 0.3333, 0.4473], ["Si", 0.1667, 0.6667, 0.4085], ["Si", 0.3333, 0.0, 0.4085], ["Si", 0.1667, 0.1667, 0.4085], ["Si", 0.3333, 0.5, 0.4085], ["Si", 0.5, 0.8333, 0.4085], ["Si", 0.5, 0.3333, 0.4085], ["Si", 0.6667, 0.6667, 0.4085], ["Si", 0.8333, 0.0, 0.4085], ["Si", 0.6667, 0.1667, 0.4085], ["Si", 0.8333, 0.5, 0.4085], ["Si", 0.0, 0.8333, 0.4085], ["Si", 0.0, 0.3333, 0.4085], ["C", 1.0, 0.5, 0.3956], ["C", 0.1667, 0.8333, 0.3956], ["C", 0.0, 0.0, 0.3956], ["C", 0.1667, 0.3333, 0.3956], ["C", 0.3333, 0.6667, 0.3956], ["C", 0.3333, 0.1667, 0.3956], ["C", 0.5, 0.5, 0.3956], ["C", 0.6667, 0.8333, 0.3956], ["C", 0.5, 1.0, 0.3956], ["C", 0.6667, 0.3333, 0.3956], ["C", 0.8333, 0.6667, 0.3956], ["C", 0.8333, 0.1667, 0.3956], ["Si", 1.0, 0.5, 0.3567], ["Si", 0.1667, 0.8333, 0.3567], ["Si", 0.0, 0.0, 0.3567], ["Si", 0.1667, 0.3333, 0.3567], ["Si", 0.3333, 0.6667, 0.3567], ["Si", 0.3333, 0.1667, 0.3567], ["Si", 0.5, 0.5, 0.3567], ["Si", 0.6667, 0.8333, 0.3567], ["Si", 0.5, 1.0, 0.3567], ["Si", 0.6667, 0.3333, 0.3567], ["Si", 0.8333, 0.6667, 0.3567], ["Si", 0.8333, 0.1667, 0.3567], ["C", 0.1667, 0.6667, 0.3437], ["C", 0.3333, 0.0, 0.3437], ["C", 0.1667, 0.1667, 0.3437], ["C", 0.3333, 0.5, 0.3437], ["C", 0.5, 0.8333, 0.3437], ["C", 0.5, 0.3333, 0.3437], ["C", 0.6667, 0.6667, 0.3437], ["C", 0.8333, 0.0, 0.3437], ["C", 0.6667, 0.1667, 0.3437], ["C", 0.8333, 0.5, 0.3437], ["C", 0.0, 0.8333, 0.3437], ["C", 0.0, 0.3333, 0.3437], ["H", 0.1667, 0.6667, 0.3217], ["H", 0.3333, 0.0, 0.3217], ["H", 0.1667, 0.1667, 0.3217], ["H", 0.3333, 0.5, 0.3217], ["H", 0.5, 0.8333, 0.3217], ["H", 0.5, 0.3333, 0.3217], ["H", 0.6667, 0.6667, 0.3217], ["H", 0.8333, 0.0, 0.3217], ["H", 0.6667, 0.1667, 0.3217], ["H", 0.8333, 0.5, 0.3217], ["H", 0.0, 0.8333, 0.3217], ["H", 0.0, 0.3333, 0.3217], ["Si", 0.9951, 0.4996, 0.0005], ["Si", 0.1639, 0.8328, 0.9996], ["Si", 0.9996, 0.0016, 0.9997], ["Si", 0.1688, 0.3374, 0.0015], ["Si", 0.3396, 0.6716, 1.0], ["Si", 0.3364, 0.163, 0.0], ["Si", 0.4926, 0.495, 0.0003], ["Si", 0.6634, 0.8344, 0.001], ["Si", 0.4999, 0.994, 0.0004], ["Si", 0.6696, 0.3348, 0.0004], ["Si", 0.8322, 0.6696, 0.9994], ["Si", 0.8358, 0.1672, 0.9979], ["C", 0.1662, 0.6652, 0.0115], ["C", 0.3333, 0.9964, 0.0131], ["C", 0.1691, 0.1684, 0.0123], ["C", 0.3331, 0.5025, 0.0137], ["C", 0.5008, 0.8336, 0.0149], ["C", 0.5018, 0.3332, 0.0126], ["C", 0.6624, 0.6644, 0.0118], ["C", 0.8324, 0.0002, 0.0128], ["C", 0.667, 0.166, 0.0115], ["C", 0.832, 0.5023, 0.0134], ["C", 0.999, 0.8344, 0.013], ["C", 0.0, 0.3349, 0.0125], ["Si", 0.1666, 0.6661, 0.0512], ["Si", 0.3332, 0.999, 0.0517], ["Si", 0.1669, 0.1664, 0.0515], ["Si", 0.3334, 0.5008, 0.0521], ["Si", 0.5001, 0.8335, 0.0526], ["Si", 0.5006, 0.3333, 0.0517], ["Si", 0.6658, 0.666, 0.0514], ["Si", 0.8329, 0.0001, 0.0515], ["Si", 0.6667, 0.1661, 0.0512], ["Si", 0.833, 0.5007, 0.052], ["Si", 0.9997, 0.8336, 0.0516], ["Si", 0.9998, 0.3335, 0.0516], ["C", 0.1667, 0.5, 0.0647], ["C", 0.3333, 0.8333, 0.0647], ["C", 0.1667, 1.0, 0.0647], ["C", 0.3333, 0.3333, 0.0647], ["C", 0.5, 0.6667, 0.0647], ["C", 0.5, 0.1667, 0.0647], ["C", 0.6667, 0.5, 0.0647], ["C", 0.8333, 0.8333, 0.0647], ["C", 0.6667, 1.0, 0.0647], ["C", 0.8333, 0.3333, 0.0647], ["C", 0.0, 0.6667, 0.0647], ["C", 0.0, 0.1667, 0.0647], ["Si", 0.1667, 0.5, 0.1036], ["Si", 0.3333, 0.8333, 0.1036], ["Si", 0.1667, 1.0, 0.1036], ["Si", 0.3333, 0.3333, 0.1036], ["Si", 0.5, 0.6667, 0.1036], ["Si", 0.5, 0.1667, 0.1036], ["Si", 0.6667, 0.5, 0.1036], ["Si", 0.8333, 0.8333, 0.1036], ["Si", 0.6667, 1.0, 0.1036], ["Si", 0.8333, 0.3333, 0.1036], ["Si", 0.0, 0.6667, 0.1036], ["Si", 0.0, 0.1667, 0.1036], ["C", 0.1667, 0.6667, 0.1166], ["C", 0.3333, 0.0, 0.1166], ["C", 0.1667, 0.1667, 0.1166], ["C", 0.3333, 0.5, 0.1166], ["C", 0.5, 0.8333, 0.1166], ["C", 0.5, 0.3333, 0.1166], ["C", 0.6667, 0.6667, 0.1166], ["C", 0.8333, 0.0, 0.1166], ["C", 0.6667, 0.1667, 0.1166], ["C", 0.8333, 0.5, 0.1166], ["C", 0.0, 0.8333, 0.1166], ["C", 0.0, 0.3333, 0.1166], ["Si", 0.1667, 0.6667, 0.1554], ["Si", 0.3333, 0.0, 0.1554], ["Si", 0.1667, 0.1667, 0.1554], ["Si", 0.3333, 0.5, 0.1554], ["Si", 0.5, 0.8333, 0.1554], ["Si", 0.5, 0.3333, 0.1554], ["Si", 0.6667, 0.6667, 0.1554], ["Si", 0.8333, 0.0, 0.1554], ["Si", 0.6667, 0.1667, 0.1554], ["Si", 0.8333, 0.5, 0.1554], ["Si", 0.0, 0.8333, 0.1554], ["Si", 0.0, 0.3333, 0.1554], ["C", 1.0, 0.5, 0.1683], ["C", 0.1667, 0.8333, 0.1683], ["C", 0.0, 0.0, 0.1683], ["C", 0.1667, 0.3333, 0.1683], ["C", 0.3333, 0.6667, 0.1683], ["C", 0.3333, 0.1667, 0.1683], ["C", 0.5, 0.5, 0.1683], ["C", 0.6667, 0.8333, 0.1683], ["C", 0.5, 1.0, 0.1683], ["C", 0.6667, 0.3333, 0.1683], ["C", 0.8333, 0.6667, 0.1683], ["C", 0.8333, 0.1667, 0.1683], ["Si", 1.0, 0.5, 0.2072], ["Si", 0.1667, 0.8333, 0.2072], ["Si", 0.0, 0.0, 0.2072], ["Si", 0.1667, 0.3333, 0.2072], ["Si", 0.3333, 0.6667, 0.2072], ["Si", 0.3333, 0.1667, 0.2072], ["Si", 0.5, 0.5, 0.2072], ["Si", 0.6667, 0.8333, 0.2072], ["Si", 0.5, 1.0, 0.2072], ["Si", 0.6667, 0.3333, 0.2072], ["Si", 0.8333, 0.6667, 0.2072], ["Si", 0.8333, 0.1667, 0.2072], ["C", 0.1667, 0.6667, 0.2202], ["C", 0.3333, 0.0, 0.2202], ["C", 0.1667, 0.1667, 0.2202], ["C", 0.3333, 0.5, 0.2202], ["C", 0.5, 0.8333, 0.2202], ["C", 0.5, 0.3333, 0.2202], ["C", 0.6667, 0.6667, 0.2202], ["C", 0.8333, 0.0, 0.2202], ["C", 0.6667, 0.1667, 0.2202], ["C", 0.8333, 0.5, 0.2202], ["C", 0.0, 0.8333, 0.2202], ["C", 0.0, 0.3333, 0.2202], ["H", 0.1667, 0.6667, 0.2422], ["H", 0.3333, 0.0, 0.2422], ["H", 0.1667, 0.1667, 0.2422], ["H", 0.3333, 0.5, 0.2422], ["H", 0.5, 0.8333, 0.2422], ["H", 0.5, 0.3333, 0.2422], ["H", 0.6667, 0.6667, 0.2422], ["H", 0.8333, 0.0, 0.2422], ["H", 0.6667, 0.1667, 0.2422], ["H", 0.8333, 0.5, 0.2422], ["H", 0.0, 0.8333, 0.2422], ["H", 0.0, 0.3333, 0.2422], ["O", 0.94, 0.0007, 0.807], ["O", 0.1837, 0.3511, 0.9668], ["O", 0.1103, 0.7004, 0.7088], ["O", 0.3546, 0.1548, 0.9672], ["O", 0.5782, 0.4637, 0.7034], ["O", 0.3225, 0.177, 0.7012], ["O", 0.4465, 0.5878, 0.8279], ["B", 0.3309, 0.5026, 0.606], ["B", 0.8025, 0.6817, 0.7454], ["O", 0.2811, 0.293, 0.7606], ["B", 0.4878, 0.0415, 0.8733], ["O", 0.8444, 0.2615, 0.9004], ["B", 0.5039, 0.8246, 0.9561], ["O", 0.5629, 0.0233, 0.7798], ["O", 0.2745, 0.9404, 0.6904], ["O", 0.8559, 0.1678, 0.5976], ["B", 0.973, 0.4276, 0.7531], ["Mg", 0.0083, 0.3475, 0.6175], ["O", 0.8797, 0.4122, 0.7726], ["Mg", 0.0023, 0.7051, 0.9422], ["B", 0.3951, 0.6001, 0.8047], ["B", 0.778, 0.2848, 0.6561], ["B", 0.8338, 0.0071, 0.8247], ["B", 0.6419, 0.4481, 0.7274], ["O", 0.6667, 0.8326, 0.5977], ["Mg", 0.5907, 0.531, 0.8348], ["O", 0.1321, 0.5028, 0.7611], ["Mg", 0.1818, 0.0349, 0.6227], ["O", 0.5771, 0.3394, 0.7448], ["O", 0.676, 0.1791, 0.6368], ["O", 0.6554, 0.3078, 0.5979], ["O", 0.7617, 0.0156, 0.7615], ["O", 0.3272, 0.4848, 0.6358], ["O", 0.1216, 0.8273, 0.597], ["B", 0.0224, 0.9644, 0.9086], ["Mg", 0.8317, 0.0897, 0.8863], ["B", 0.6267, 0.3006, 0.8638], ["Mg", 0.6888, 0.486, 0.6682], ["B", 0.3162, 0.3985, 0.9525], ["O", 0.4544, 0.5942, 0.7783], ["O", 0.0517, 0.7288, 0.8373], ["O", 0.4925, 0.9583, 0.9667], ["Mg", 0.8691, 0.161, 0.7321], ["O", 0.8536, 0.0368, 0.8506], ["O", 0.1569, 0.7265, 0.7781], ["B", 0.7678, 0.9879, 0.6766], ["B", 0.1485, 0.1735, 0.7609], ["O", 0.5459, 0.3393, 0.848], ["B", 0.093, 0.0623, 0.8076], ["O", 0.453, 0.4616, 0.9666], ["O", 0.3138, 0.3543, 0.9273], ["O", 0.4701, 0.5067, 0.5957], ["O", 0.932, 0.8002, 0.7489], ["B", 0.2922, 0.0395, 0.7099], ["Mg", 0.3339, 0.9799, 0.9467], ["B", 0.0028, 0.7244, 0.6534], ["O", 0.9556, 0.8266, 0.9183], ["O", 0.9911, 0.0073, 0.9664], ["O", 0.1859, 0.1108, 0.8274], ["O", 0.7931, 0.6664, 0.8432], ["Mg", 0.457, 0.2975, 0.9388], ["O", 0.7084, 0.9783, 0.8101], ["O", 0.9221, 0.3338, 0.6546], ["Mg", 0.3895, 0.1889, 0.7598], ["Mg", 0.011, 0.1782, 0.9452], ["O", 0.993, 0.4924, 0.5981], ["B", 0.1853, 0.6181, 0.7795], ["O", 0.1345, 0.0606, 0.7791], ["O", 0.3873, 0.9737, 0.8163], ["O", 0.1931, 0.3691, 0.5966], ["Mg", 0.9471, 0.4836, 0.6906], ["O", 0.0333, 0.1466, 0.7459], ["B", 0.9841, 0.8168, 0.6063], ["O", 0.6458, 0.8361, 0.9667], ["O", 0.6786, 0.6789, 0.7561], ["Mg", 0.3779, 0.1469, 0.8343], ["B", 0.6228, 0.1826, 0.6108], ["B", 0.4263, 0.4732, 0.65], ["O", 0.2113, 0.1397, 0.6558], ["O", 0.3784, 0.6942, 0.967], ["O", 0.5121, 0.9429, 0.8859], ["O", 0.5464, 0.0428, 0.5989], ["O", 0.8356, 0.4513, 0.9253], ["O", 0.5719, 0.5444, 0.6474], ["B", 0.4423, 0.4515, 0.7004], ["Mg", 0.656, 0.6628, 0.6139], ["O", 0.276, 0.6265, 0.8015], ["Mg", 0.9074, 0.9559, 0.7661], ["O", 0.9615, 0.4972, 0.9661], ["O", 0.3746, 0.3771, 0.6745], ["O", 0.3032, 0.846, 0.9159], ["O", 0.1607, 0.8329, 0.9663], ["B", 0.8041, 0.3589, 0.9021], ["O", 0.4998, 0.1957, 0.7938], ["O", 0.9484, 0.0422, 0.9119], ["O", 0.784, 0.5612, 0.7313], ["O", 0.3839, 0.5083, 0.715], ["O", 0.6234, 0.5156, 0.7936], ["O", 0.159, 0.0287, 0.897], ["O", 0.6022, 0.1589, 0.8609], ["O", 0.9978, 0.9617, 0.5977], ["O", 0.6921, 0.3507, 0.9654], ["B", 0.6808, 0.0044, 0.7837], ["O", 0.8554, 0.1821, 0.9652], ["O", 0.7284, 0.3915, 0.8821], ["O", 0.7295, 0.9288, 0.6534], ["O", 0.8906, 0.6144, 0.6664], ["O", 0.3336, 0.6326, 0.5972], ["O", 0.3515, 0.0336, 0.8705], ["O", 0.5178, 0.8332, 0.9269], ["B", 0.8274, 0.4215, 0.953], ["Mg", 0.2263, 0.7847, 0.8178], ["B", 0.433, 0.8646, 0.9102], ["B", 0.2993, 0.0601, 0.8958], ["B", 0.4848, 0.0591, 0.7974], ["Mg", 0.8253, 0.8453, 0.9467], ["O", 0.7261, 0.3322, 0.6766], ["O", 0.2801, 0.0113, 0.7372], ["B", 0.588, 0.5926, 0.7769], ["Mg", 0.297, 0.4723, 0.7495], ["O", 0.8344, 0.68, 0.9658], ["Mg", 0.7045, 0.0026, 0.6186], ["Mg", 0.685, 0.3732, 0.7805], ["O", 0.8458, 0.693, 0.5965], ["O", 0.9889, 0.8206, 0.636], ["O", 0.8038, 0.046, 0.6997], ["O", 0.3325, 0.1596, 0.5988], ["B", 0.2919, 0.2139, 0.6758], ["B", 0.9228, 0.6988, 0.841], ["O", 0.404, 0.1337, 0.9147], ["B", 0.1762, 0.7933, 0.6877], ["O", 0.9463, 0.3739, 0.7269], ["O", 0.1415, 0.754, 0.6603], ["Mg", 0.1209, 0.8062, 0.7441]]}, "definitions": "The barrier for holes is the channel's valence edge less the insulator's, and that for electrons is the insulator's conduction edge less the channel's. By our own rule, the glass's valence edge passes over one filled level for every 20 anions, which in oxides usually puts it 0.2 to 0.7 eV under the highest, and with nitrogen can put it further. Its conduction edge passes over up to as many empty levels that are spread over fewer than ten atoms.", "run_times": ["r²SCAN and HSE06 on the channel's crystal (8 atoms): 8 s on 16 vCPUs (Intel Xeon).", "melt, quench and vibrations of the glass with PET-MAD, 6 runs (131 atoms): 1,390 to 1,945 s each on 4 vCPUs (Intel Xeon).", "r²SCAN relaxation of the glass in the DFT code, 6 runs (131 atoms): 235 to 825 s each on 16 vCPUs (AMD EPYC).", "levels of the glass in the DFT code, once with HSE06 and twice with dielectric-dependent PBE0, 6 runs (131 atoms): 247 to 643 s each on 16 vCPUs (AMD EPYC, Intel Xeon).", "melt and quench of the insulator on the channel with PET-MAD, 10 runs (302 atoms): 1,370 to 2,985 s each on 16 vCPUs (AMD EPYC, Intel Xeon).", "r²SCAN relaxation of the stack in the DFT code, 10 runs (398 atoms): 210 to 527 s each on 16 vCPUs (AMD EPYC, Intel Xeon)."]}